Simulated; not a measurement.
{"formula": "Ga7Te10", "space_group": "R32", "property": "orbital make-up of the electronic states", "method": {"name": "r²SCAN+rVV10, with Löwdin's projections of the states", "program": "our DFT code", "known_error": "In our tests on 61 crystals, our DFT code and VASP agreed within 0.05 eV on a centre and 1 point on a share nine times in ten, but another choice of orbitals often changes a share by 10 to 60% of itself, and typically moves a centre by 0.1 eV, or by 0.3 for an early metal's d and 0.7 for a metal's p."}, "notes": ["Our DFT code projects the states on free atoms' orbitals, made orthogonal by Löwdin's method, and our own script averages over energy, so counts and shares are approximate.", "A shell's centre is the mean energy of the middle 80% of its filled states, over all its element's atoms, and its marks are the means around their 10% and 90% points. Its count includes its share of the bonds, so a formally empty shell has one too.", "Energies are from the valence-band top, and states are counted down to −17 eV. A shell may have gaps between its marks, so its centre is a mean and needn't be a level. Weight in a distant band can pull a mark far out, and the centre too.", "The shares of the highest filled and the lowest empty state are means over any states that are degenerate with them. Those within 0.3 eV can differ, since a flatter band nearby can outweigh that state.", "The rest of the states lies in shells that aren't named, such as most elements' outer s, or in no orbital, as between the atoms.", "These states are calculated without spin–orbit coupling, which would split Te 5p.", "The remaining notes are on the crystal's structure and ground state.", "Without spin–orbit coupling, a narrow gap in r²SCAN+rVV10 of a compound of Sb, Te, Hg or Tl can be too wide as well as too narrow."], "values": {"filled_shells": {"Ga 4s": {"electrons_per_atom": 1.2, "centre_eV": -7.03, "lower_mark_eV": -12.1, "upper_mark_eV": -4.0}, "Ga 4p": {"electrons_per_atom": 1.9, "centre_eV": null, "lower_mark_eV": null, "upper_mark_eV": -1.6}, "Te 5s": {"electrons_per_atom": 1.7, "centre_eV": -11.02, "lower_mark_eV": -12.5, "upper_mark_eV": -6.0}, "Te 5p": {"electrons_per_atom": 4.2, "centre_eV": -2.63, "lower_mark_eV": -5.8, "upper_mark_eV": -0.8}}, "shares_within_0.3_eV_of_the_valence_band_top_percent": {"Te 5p": 95, "Ga 4p": 3, "Ga 4s": 1, "Te 5s": 1, "the rest": 1}, "shares_within_0.3_eV_of_the_conduction_band_bottom_percent": {"Te 5p": 42, "Ga 4s": 34, "Ga 4p": 14, "Te 5s": 5, "the rest": 6}, "shares_of_the_highest_filled_state_percent": {"Te 5p": 96, "Ga 4p": 2, "the rest": 1}, "shares_of_the_lowest_empty_state_percent": {"Te 5p": 38, "Ga 4s": 36, "Ga 4p": 16, "Te 5s": 4, "the rest": 6}}, "structure": {"cell": {"a": 14.389, "c": 17.886}, "sites": [["Ga", "6c", 0, 0, 0.069], ["Ga", "18f", 0.0042, 0.4166, 0.7488], ["Ga", "18f", 0.0787, 0.1929, 0.2691], ["Te", "6c", 0, 0, 0.332], ["Te", "9d", 0.5872, 0, 0], ["Te", "9e", 0.1717, 0, 0.5], ["Te", "18f", 0.0316, 0.4665, 0.3954], ["Te", "18f", 0.0532, 0.8621, 0.1279]], "relaxed_in": "r²SCAN+rVV10", "starting_structure": "a measured one from the Crystallography Open Database"}, "ground_state": {"method": "r²SCAN+rVV10", "program": "our DFT code", "energy_above_hull_meV_per_atom": 0, "magnetic_order": "none"}, "notes_on_the_results": {"notes": ["Part of Ga 4p lies far down, among the s bands, which pull its lower mark down to −11.6 eV, and can pull its centre too, which comes out at −4.81 eV, so neither is given as a value."]}, "run_times": {"this_property": ["Our DFT code, r²SCAN+rVV10 single point with density of states (34 atoms, 3×3×3 k-mesh, 6×6×6 k-mesh for the density of states): 4.2 min on 16 vCPUs (AMD EPYC)."]}}